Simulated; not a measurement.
{"material": "amorphous Al₂O₃", "defect": "Sb in place of Al", "method": "These results are calculated by density functional theory, in the hybrid HSE06 unless a key names another functional. The film is modelled by 6 periodic cells, with no surface, which were chosen from 8 for a low energy and a wide gap. First the learned potential PET-MAD-S 1.6 quenched them from the melt at about 60 K/ps, with springs to keep hot anions from pairing. r²SCAN then aged each by keeping whichever of over 100 local disturbances lowered it, and r²SCAN+rVV10 relaxed it to zero stress. Plain r²SCAN then relaxed its atoms once more. Each site is a random Al atom of a cell. The film only relaxes about the defect, and isn't melted or annealed with it, so an impurity that was there during growth may be bonded otherwise. Our plane-wave PAW DFT code relaxed each charge at fixed volume and spin, first in r²SCAN (500 eV) from distorted starts and from the neighbouring charges' structures, and then in HSE06 (450 eV) from the best of those, at the k-point (¼, ¼, ¼), with Γ too for the band edges. Spin–orbit coupling and zero-point motion are left out. Charged cells have Kumagai and Oba's correction, and vertical levels that of Gake et al., both in our own code, with the film's dielectric constants from perturbation theory in r²SCAN, at Γ in one to three of its cells.", "known_error": "In our tests, mostly on vacancies, H and main-group guests in oxides and nitrides, a site's thermodynamic level in HSE06 moved by 0.05 eV in VASP at the same structures (root mean square), by 0.2 in a cell four times as large, and by 0.2 with 60% more starts, which moved a mean of six sites by 0.1. Most hardly moved, and a few by 1 eV or more. Those starts moved HSE06's vertical levels by 0.4 eV, and formation energies in both HSE06 and r²SCAN by 0.2, apart from two sites in Si₃N₄. Where we compared them, HSE06's gaps of such cells lay from about 1.5 eV under measured ones (SiO₂ and AlN) to about 1 over (Nb₂O₅), so whether a level near an edge is in a real film's gap isn't settled.", "check_against_measurements": "In HSE06, eleven vertical levels in amorphous oxides were 0.9 eV from measured absorption, photoemission and detrapping energies (root mean square), which misses our bar of 0.6, though an absorption also has the attraction that these leave out. The error in a change was 1.2 eV, against 2.1 for predicting none. HSE06's thermodynamic levels in two silicate glasses failed against redox potentials in melts: under 80% of pairs were in order, and changes were worse than predicting none. A melt compensates each charge and these cells don't, and the errors follow the defect's charge, by about 1 eV for each unit.", "definitions": "A level is the Fermi level at which two relaxed charges are equal in energy, whatever barrier lies between them. A vertical level keeps the atoms of its first charge, and has no attraction between electron and hole. Each method's edges are its own highest filled and lowest empty levels of the same cell with nothing added. They can be tail states, and they and the film's own traps can lie on the miscoordinated atoms that a fast quench leaves. U is the level at which a charge gains an electron less that at which it loses one. It is given only at sites where every carrier is on or beside the defect, and the spin on the Sb changes in both steps with no bond between anions made or broken, so its mean needn't be the difference of the mean levels. A carrier counts as spread if under about half of it lies in a sphere of 15 atoms' volume. So small a cell can't hold a shallow, hydrogen-like state. A state with no unpaired electron is spin-restricted. Each method has its own state of each charge, which is the lowest that it found, except that one with a spread carrier has to be 0.7 eV lower to count, and one with a carrier trapped elsewhere 0.5 eV. Charges that weren't tried can be lower, as the film itself can trap further carriers. A bond is any contact within 0.45 Å of the covalent radii's sum that no third atom bridges at over 80°. Formation energies have the Fermi level at the method's own valence edge, and exchange atoms with rhombohedral Sb and fcc Al. They leave out what the glass itself gained, where undoing the defect shows a gain. If the Sb held all the change, its formal valence would be the charge plus 3. An atom's spin or share is that in its Voronoi cell.", "charges_tried": ["+2", "+1", "0", "−1"], "site": "6 of 6", "place_angstrom": [3.04, 5.98, 4.01], "bonds_of_the_Al_that_was_there_in_r2scan": "O at 1.81, O at 1.83, O at 1.83, O at 1.85, O at 1.92 Å", "the_host_cells_atoms_by_number_of_bonds_in_r2scan": {"Al": {"4": 23, "5": 18, "6": 3}, "O": {"2": 2, "3": 60, "4": 4}}, "structure_before_relaxing_made_from_the_r2scan_host": {"lattice_angstrom": [[10.379, -0.126, -0.168], [-0.122, 10.994, 0.298], [-0.164, 0.294, 10.325]], "positions_angstrom": {"Al1": [9.37, 5.5, 9.98], "Al2": [4.65, 4.14, 8.92], "Al3": [6.24, 9.67, 0.53], "Al4": [5.31, 1.0, 8.33], "Al5": [2.15, 4.43, 6.67], "Al6": [9.16, 10.41, 7.39], "Al7": [10.15, 7.38, 1.06], "Al8": [6.72, 7.25, 6.27], "Al9": [5.57, 5.66, 3.26], "Al10": [0.75, 8.6, 6.04], "Al11": [1.83, 10.7, 7.97], "Al12": [3.55, 9.36, 9.43], "Al13": [1.16, 7.33, 8.89], "Al14": [2.05, 1.73, 5.33], "Al15": [7.47, 1.43, 6.8], "Al16": [10.28, 11.08, 3.56], "Al17": [8.65, 8.2, 3.78], "Al18": [3.95, 3.55, 1.84], "Al19": [4.0, 6.62, 7.93], "Al20": [2.92, 0.42, 2.65], "Al21": [7.67, 2.97, 0.29], "Al22": [0.22, 1.63, 0.87], "Al23": [8.01, 4.48, 5.14], "Al24": [8.55, 0.62, 9.44], "Al25": [1.61, 8.7, 3.57], "Al26": [1.1, 4.72, 2.21], "Al27": [7.91, 8.29, 9.04], "Al28": [9.87, 2.8, 3.22], "Al29": [7.86, 5.78, 2.03], "Al30": [0.35, 6.05, 4.68], "Al31": [4.38, 8.55, 2.34], "Al32": [7.7, 0.39, 2.15], "Al33": [0.78, 10.07, 10.88], "Al34": [10.03, 5.36, 7.37], "Al35": [4.69, 3.72, 5.64], "Al36": [6.99, 10.04, 4.84], "Al37": [2.98, 2.4, 10.17], "Al38": [3.97, 9.02, 6.15], "Al39": [5.11, 0.81, 4.88], "Al40": [5.52, 6.89, 0.17], "Al41": [7.06, 4.31, 7.69], "Al42": [6.58, 2.65, 3.2], "Al43": [0.52, 2.28, 8.1], "O44": [4.55, 5.19, 4.71], "O45": [7.18, 8.22, 4.81], "O46": [6.41, 8.48, 9.95], "O47": [0.77, 9.97, 4.61], "O48": [6.97, 5.53, 6.29], "O49": [1.69, 1.3, 7.05], "O50": [0.57, 3.09, 1.83], "O51": [8.92, 2.34, 10.09], "O52": [8.6, 4.95, 8.4], "O53": [5.81, 9.51, 2.21], "O54": [10.44, 4.52, 3.46], "O55": [5.61, 1.06, 6.58], "O56": [8.2, 3.13, 3.87], "O57": [7.76, 3.13, 6.46], "O58": [5.17, 9.98, 5.28], "O59": [2.89, 7.78, 8.69], "O60": [2.81, 4.63, 2.67], "O61": [3.76, 3.77, 0.11], "O62": [8.71, 7.18, 10.12], "O63": [7.9, 10.87, 6.22], "O64": [0.64, 3.85, 7.33], "O65": [8.39, 4.48, 0.94], "O66": [7.63, 10.67, 0.83], "O67": [3.2, 5.08, 7.87], "O68": [5.5, 3.97, 2.48], "O69": [1.29, 2.3, 9.73], "O70": [0.74, 8.18, -0.24], "O71": [4.92, 7.58, 6.72], "O72": [1.93, 5.6, 5.42], "O73": [5.42, 2.56, 4.56], "O74": [4.33, 7.06, 3.25], "O75": [9.32, 1.2, 2.35], "O76": [6.41, 3.8, 9.38], "O77": [3.05, 9.62, 2.83], "O78": [6.94, 1.99, 1.59], "O79": [3.31, 0.85, 4.36], "O80": [7.06, 1.18, 8.53], "O81": [4.19, 8.06, 0.6], "O82": [9.46, 1.14, 7.66], "O83": [2.98, 3.16, 5.77], "O84": [8.5, 10.0, 3.59], "O85": [2.47, 8.45, 5.41], "O86": [6.21, 6.28, 1.62], "O87": [0.34, 5.85, 1.19], "O88": [2.14, 10.47, 9.74], "O89": [10.05, 7.63, 4.68], "O90": [1.61, 6.89, 3.4], "O91": [10.93, 8.78, 1.91], "O92": [3.58, 1.74, 1.61], "O93": [5.32, 3.91, 7.24], "O94": [10.02, 11.2, 10.48], "O95": [4.12, 2.17, 8.88], "O96": [3.39, 10.0, 7.56], "O97": [0.5, 5.73, 9.14], "O98": [4.87, 10.58, 9.69], "O99": [1.16, 11.48, 2.37], "O100": [6.63, 0.63, 3.67], "O101": [5.1, 6.08, 9.18], "O102": [7.79, 7.94, 7.4], "O103": [0.53, 7.24, 7.24], "O104": [0.4, 9.88, 7.29], "O105": [7.31, 5.49, 3.72], "O106": [0.53, 1.77, 4.43], "O107": [8.49, 9.93, 8.92], "O108": [8.81, 7.24, 2.33], "O109": [9.52, 5.26, 5.68], "Sb110": [3.04, 5.98, 4.01]}}, "gap_in_hse06_ev": 5.28, "gap_in_r2scan_ev": 4.16, "levels": [{"charges": "+2/+1", "above_valence_edge_in_hse06_ev": 2.69, "below_conduction_edge_in_hse06_ev": 2.59, "above_valence_edge_in_r2scan_ev": 1.77}, {"charges": "+1/0", "above_valence_edge_in_hse06_ev": 1.35, "below_conduction_edge_in_hse06_ev": 3.93, "above_valence_edge_in_r2scan_ev": 0.58}, {"charges": "0/−1", "above_valence_edge_in_hse06_ev": 5.03, "below_conduction_edge_in_hse06_ev": 0.25, "above_valence_edge_in_r2scan_ev": 4.11}, {"charges": "+2/0", "above_valence_edge_in_hse06_ev": 2.02, "below_conduction_edge_in_hse06_ev": 3.26, "above_valence_edge_in_r2scan_ev": 1.18}], "vertical_levels": [{"from_charge": "+2", "to_charge": "+1", "above_valence_edge_in_hse06_ev": 4.54, "below_conduction_edge_in_hse06_ev": 0.73}, {"from_charge": "+1", "to_charge": "+2", "above_valence_edge_in_hse06_ev": 0.79, "below_conduction_edge_in_hse06_ev": 4.48}, {"from_charge": "+1", "to_charge": "0", "above_valence_edge_in_hse06_ev": 4.03, "below_conduction_edge_in_hse06_ev": 1.25}, {"from_charge": "0", "to_charge": "+1", "above_valence_edge_in_hse06_ev": -0.19, "below_conduction_edge_in_hse06_ev": 5.47, "notes_on_hse06": ["Here it lies within the valence band."]}, {"from_charge": "−1", "to_charge": "0", "above_valence_edge_in_hse06_ev": 3.31, "below_conduction_edge_in_hse06_ev": 1.97}], "u_by_charge_in_hse06_ev": {"+1": -1.34, "0": 3.68}, "states_in_hse06": [{"charge": "+2", "unpaired_electrons": 0, "lowest_of_the_charges_tried_at_fermi_levels": "below 2.02 eV", "formation_energy_in_r2scan_ev": 3.58, "correction_included_in_hse06_ev": 1.35, "bonds_of_the_added_Sb": "O at 1.89, O at 1.93, O at 1.95, O at 1.97, O at 2.06, O at 2.19 Å", "unpaired_electrons_tried_in_either_method": [0], "starts": {"HSE06": 1, "r²SCAN": 12}, "largest_force_ev_per_angstrom": 0.021, "relaxed_positions_of_atoms_that_moved_over_0.15_angstrom": {"Al3": [6.27, 9.78, 0.38], "Al6": [9.03, 9.98, 7.34], "Al8": [6.88, 7.34, 6.32], "Al10": [0.83, 8.4, 5.88], "Al11": [1.76, 10.59, 7.75], "Al13": [1.29, 7.11, 8.79], "Al20": [2.92, 0.58, 2.65], "Al23": [7.89, 4.4, 5.18], "Al25": [1.49, 9.12, 2.98], "Al27": [8.03, 8.24, 9.12], "Al30": [0.02, 5.9, 4.77], "Al31": [4.48, 8.76, 2.25], "Al33": [0.35, 9.91, 10.31], "Al34": [10.01, 5.18, 7.43], "Al38": [4.12, 8.99, 6.16], "O44": [4.54, 5.35, 4.74], "O47": [0.83, 9.77, 4.49], "O50": [0.65, 3.02, 1.94], "O53": [5.9, 9.7, 2.11], "O60": [2.8, 4.85, 2.68], "O62": [8.64, 7.03, 10.18], "O67": [3.14, 5.26, 7.73], "O70": [0.72, 7.89, -0.4], "O71": [5.13, 7.66, 6.81], "O72": [1.72, 5.55, 5.25], "O74": [4.55, 7.26, 3.24], "O77": [3.13, 9.8, 2.69], "O80": [7.06, 1.03, 8.53], "O85": [2.76, 8.02, 5.46], "O88": [1.93, 10.33, 9.5], "O89": [9.97, 7.47, 4.69], "O90": [1.71, 7.33, 3.1], "O91": [10.71, 8.89, 1.52], "O92": [3.5, 1.91, 1.62], "O94": [10.11, 11.35, 10.44], "O96": [3.34, 9.95, 7.4], "O97": [0.5, 5.58, 9.14], "O99": [1.13, 11.42, 2.54], "O102": [8.01, 8.24, 7.37], "O103": [0.64, 7.02, 7.13], "O104": [0.36, 9.71, 7.07], "O107": [8.96, 9.75, 9.11], "O109": [9.41, 5.04, 5.77], "Sb110": [3.02, 6.45, 4.15]}}, {"charge": "+1", "unpaired_electrons": 1, "carriers": "on or beside the defect", "formation_energy_in_r2scan_ev": 5.36, "correction_included_in_hse06_ev": 0.45, "bonds_of_the_added_Sb": "O at 1.96, O at 2.01, O at 2.02, O at 2.03, O at 2.21 Å", "atoms_with_most_spin": [{"atom": "Sb110", "spin": 0.36}, {"atom": "O44", "spin": 0.15, "from_the_added_atom_angstrom": 2.0, "bonds": "Al at 1.78, Al at 1.85, Sb at 2.02 Å"}, {"atom": "O72", "spin": 0.13, "from_the_added_atom_angstrom": 2.0, "bonds": "Al at 1.75, Al at 1.80, Sb at 2.01 Å"}, {"atom": "O74", "spin": 0.1, "from_the_added_atom_angstrom": 2.0, "bonds": "Al at 1.77, Al at 1.89, Sb at 2.03 Å"}], "other_minima": [{"uncorrected_energy_over_this_in_hse06_ev": 0.18, "unpaired_electrons": 1}], "unpaired_electrons_tried_in_either_method": [1], "starts": {"HSE06": 2, "r²SCAN": 11}, "largest_force_ev_per_angstrom": 0.013, "relaxed_positions_of_atoms_that_moved_over_0.15_angstrom": {"Al9": [5.71, 5.62, 3.16], "Al25": [1.58, 8.81, 3.46], "Al30": [0.15, 6.02, 4.71], "O44": [4.77, 5.12, 4.68], "O72": [1.68, 5.47, 5.48], "O74": [4.54, 7.1, 3.15], "Sb110": [3.13, 6.23, 4.31]}}, {"charge": "0", "unpaired_electrons": 0, "carriers": "on or beside the defect", "lowest_of_the_charges_tried_at_fermi_levels": "above 2.02 eV and below 5.03 eV", "formation_energy_in_r2scan_ev": 5.94, "bonds_of_the_added_Sb": "O at 2.02, O at 2.03, O at 2.04, O at 2.04 Å", "unpaired_electrons_tried_in_either_method": [0, 2], "starts": {"HSE06": 1, "r²SCAN": 29}, "largest_force_ev_per_angstrom": 0.045, "relaxed_positions_of_atoms_that_moved_over_0.15_angstrom": {"Al4": [5.13, 0.75, 8.27], "Al6": [8.94, 10.1, 7.39], "Al7": [10.11, 7.27, 0.86], "Al8": [6.87, 7.37, 6.34], "Al10": [0.71, 8.67, 5.82], "Al11": [1.92, 10.35, 7.57], "Al12": [3.51, 9.44, 9.57], "Al13": [1.2, 7.23, 8.51], "Al25": [1.49, 8.95, 3.08], "Al30": [0.28, 6.08, 4.89], "Al33": [0.38, 9.9, 10.25], "Al34": [9.91, 4.7, 7.43], "Al38": [4.21, 9.23, 6.47], "Al43": [0.61, 1.9, 8.1], "O47": [0.7, 9.85, 4.37], "O48": [7.13, 5.65, 6.43], "O49": [1.73, 1.05, 6.94], "O52": [8.57, 4.63, 8.53], "O54": [10.36, 4.71, 3.41], "O60": [2.81, 4.62, 2.49], "O62": [8.56, 7.01, 10.08], "O64": [0.71, 3.51, 7.35], "O67": [3.15, 5.21, 7.8], "O70": [0.55, 7.91, -0.61], "O71": [5.15, 7.74, 6.94], "O72": [1.86, 5.29, 5.29], "O80": [6.97, 0.83, 8.5], "O82": [9.4, 0.98, 7.69], "O83": [3.05, 3.07, 5.88], "O85": [2.47, 9.34, 6.18], "O87": [0.4, 5.79, 1.06], "O88": [1.91, 10.27, 9.4], "O89": [9.79, 7.57, 4.75], "O90": [1.67, 7.34, 3.82], "O91": [10.95, 8.71, 1.45], "O93": [5.29, 4.08, 7.22], "O96": [3.95, 10.26, 7.91], "O97": [0.39, 5.7, 8.86], "O98": [4.68, 10.75, 10.13], "O102": [7.93, 8.31, 7.39], "O103": [0.97, 7.2, 6.78], "O104": [0.19, 9.79, 7.12], "O107": [8.82, 9.79, 9.17], "O109": [9.54, 5.04, 5.78], "Sb110": [3.26, 6.69, 4.9]}}, {"charge": "−1", "unpaired_electrons": 1, "carriers": "on or beside the defect", "lowest_of_the_charges_tried_at_fermi_levels": "above 5.03 eV", "formation_energy_in_r2scan_ev": 10.05, "correction_included_in_hse06_ev": -0.05, "bonds_of_the_added_Sb": "O at 2.03, O at 2.03, O at 2.23, O at 2.26, Al at 2.83, Al at 3.02 Å", "atoms_with_most_spin": [{"atom": "Sb110", "spin": 0.32}, {"atom": "Al19", "spin": 0.23, "from_the_added_atom_angstrom": 2.8, "bonds": "O at 1.77, O at 1.81, O at 1.84, O at 1.92, Sb at 2.83 Å"}], "unpaired_electrons_tried_in_either_method": [1], "starts": {"HSE06": 1, "r²SCAN": 17}, "largest_force_ev_per_angstrom": 0.039, "relaxed_positions_of_atoms_that_moved_over_0.15_angstrom": {"Al4": [5.13, 0.76, 8.27], "Al5": [2.17, 4.3, 6.8], "Al6": [8.94, 10.09, 7.4], "Al7": [10.13, 7.27, 0.88], "Al8": [6.89, 7.42, 6.35], "Al10": [0.71, 8.68, 5.82], "Al11": [1.93, 10.36, 7.57], "Al13": [1.22, 7.24, 8.53], "Al25": [1.48, 8.88, 3.12], "Al30": [0.33, 6.13, 4.89], "Al33": [0.4, 9.9, 10.27], "Al34": [9.91, 4.72, 7.43], "Al38": [4.22, 9.25, 6.45], "Al43": [0.61, 1.9, 8.12], "O47": [0.69, 9.86, 4.37], "O48": [7.13, 5.68, 6.43], "O49": [1.73, 1.07, 6.96], "O52": [8.56, 4.66, 8.53], "O54": [10.4, 4.7, 3.44], "O55": [5.6, 1.22, 6.55], "O60": [2.81, 4.54, 2.54], "O62": [8.58, 7.01, 10.1], "O64": [0.68, 3.51, 7.36], "O67": [3.1, 5.04, 8.04], "O70": [0.56, 7.92, -0.59], "O71": [5.22, 7.85, 6.97], "O72": [1.88, 5.31, 5.41], "O74": [4.48, 7.1, 3.23], "O80": [6.97, 0.84, 8.5], "O82": [9.39, 0.99, 7.7], "O83": [3.05, 3.07, 5.9], "O85": [2.46, 9.36, 6.19], "O87": [0.42, 5.79, 1.08], "O88": [1.92, 10.27, 9.4], "O89": [9.73, 7.59, 4.83], "O90": [1.54, 7.3, 3.89], "O91": [10.97, 8.72, 1.46], "O93": [5.28, 4.11, 7.21], "O96": [3.94, 10.29, 7.89], "O97": [0.38, 5.71, 8.87], "O98": [4.69, 10.74, 10.11], "O102": [7.98, 8.32, 7.4], "O103": [0.97, 7.23, 6.8], "O104": [0.19, 9.81, 7.12], "O107": [8.82, 9.8, 9.18], "O109": [9.55, 5.07, 5.77], "Sb110": [3.34, 6.69, 5.11]}}]}